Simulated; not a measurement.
{"subject": "In₂O₃ with Mo on 1.56% of the In sites (4.8×10²⁰ cm⁻³)", "series": ["Dopants on 1.56% of the In sites of In₂O₃ (4.8×10²⁰ cm⁻³)", "Mo on In in In₂O₃"], "host": {"name": "In₂O₃", "space_group": "Ia-3", "conventional_vectors_ang": {"a": [0.0, 0.0, -10.157], "b": [0.0, 10.157, 0.0], "c": [10.157, 0.0, 0.0]}, "about": "Its lattice was relaxed beforehand in our DFT code, with r²SCAN.", "conduction_edge_at": "Γ", "valence_edge_at": "0.19 of the way from Γ to H"}, "cell": {"about": "One neutral dopant in a periodic cell with the undoped lattice, so the dopants form an ordered array, all of them substitutional, with no pairs, clusters or compensating defects. It doesn't show whether so much can be dissolved, or how much of it would be active in a real sample. In particular, one neutral dopant can't form a negative DX centre by taking another's electron.", "formula": "In63O96Mo", "nearest_dopants_apart_ang": 14.4, "vectors_ang": [[0.0, 10.157, 10.157], [10.157, 0.0, 10.157], [10.157, 10.157, 0.0]]}, "structure": {"method": "r²SCAN in VASP 6.6.1 (our patched build), on a k-mesh of 2×2×2, through Γ, with our own optimiser. PBEsol first relaxed 14 starts with no symmetry in a cell of 80 atoms: the dopant on each of the 2 distinct sites, and on the best one or two, with its neighbours moved out or in, with a bond broken in either of two ways, and shaken. r²SCAN then relaxed the lowest few there, each with the symmetry that it nearly had, and the best once more with no symmetry and a bond stretched. That search was repeated in a cell of 40 atoms, where free electrons cost more, and its best form, if new, was tried too. The lowest, and up to five others that might be lower at this concentration, were then relaxed in this cell. A form with less symmetry is taken only if it's lower by about 0.03 eV. In r²SCAN, a dopant whose valence differs from the replaced atom's began with a moment, and unless one is given lost it, or was lower without it. A hybrid's own relaxation, which wasn't run, might trap a carrier that this leaves free. On a k-mesh of 3×3×3, through Γ, the best form's forces were large, so it was relaxed again there. The other forms' energies are from before that, on the first mesh.", "known_error": "The search can miss a lower form for a dopant with two or more spare electrons. ", "site": "In 8b, beside 6 O", "point_group": "-3", "keeps_the_site's_symmetry": true, "dopant's_move_ang": 0.0, "bonds_ang": ["O 2.105", "O 2.105", "O 2.105", "O 2.105", "O 2.105", "O 2.105"], "moment_bohr_magnetons": 2.59, "the_replaced_atom's_bonds_ang": ["O 2.183", "O 2.183", "O 2.183", "O 2.183", "O 2.183", "O 2.183"], "atoms_near_the_dopant_ang": ["Mo 0.000 0.000 0.000", "O 1.371 1.303 -0.924", "O -1.371 -1.303 0.924", "O 0.924 -1.371 -1.303", "O 1.303 -0.924 1.371", "O -0.925 1.371 1.303", "O -1.303 0.924 -1.371", "In 2.195 0.009 -2.541", "In -0.009 2.541 -2.195", "In -2.195 -0.009 2.541", "In 0.009 -2.541 2.195", "In -2.541 2.195 0.009", "In 2.541 -2.195 -0.009", "In 2.530 2.876 0.006", "In -2.530 -2.875 -0.006", "In -2.876 -0.006 -2.530", "In 0.006 2.530 2.876", "In 2.875 0.006 2.530", "In -0.007 -2.530 -2.876", "O 3.652 1.341 0.961", "O -3.652 -1.341 -0.961", "O -0.961 -3.652 -1.341", "O 1.341 0.961 3.651", "O 0.961 3.651 1.341", "O -1.341 -0.961 -3.652", "O 0.971 1.427 -3.724", "O 3.725 -0.971 -1.427", "O -0.971 -1.427 3.724", "O -3.725 0.971 1.427", "O 1.427 -3.725 0.971", "O -1.427 3.724 -0.971"], "other_forms": [{"energy_over_it_eV": 0.04, "site": "In 24d, beside 6 O", "point_group": "2", "keeps_the_site's_symmetry": true, "dopant's_move_ang": 0.03, "bonds_ang": ["O 2.013", "O 2.013", "O 2.016", "O 2.016", "O 2.170", "O 2.170"], "moment_bohr_magnetons": 2.04}], "notes": ["Another site or form lies close, and the other methods might prefer it."]}, "lattice_strain": {"method": "r²SCAN in VASP 6.6.1 (our patched build): the doped cell's stress, less the undoped cell's and corrected for the plane waves' cutoff and the forces left on its atoms, over the host's stiffness. This is the strain that would free the cell, to first order, averaged over the dopant's orientations. It includes the free carriers' own effect. The bands below are at the undoped lattice, and the gap's further change is the undoped host's under this strain, in r²SCAN.", "known_error": "Against measured lattices, for 17 dopants in Si, Ge, diamond, GaAs, GaSb and two oxides, the median error in the strain over the dopants' density was 0.25 Å³, or 9%, with every sign right, which passed our check. In those oxides, Nb's in SrTiO₃ was 1% too large, and Sn's in In₂O₃ 37% too small. It has no layered host. ", "mean_linear_strain_percent": -0.01, "linear_strain_over_the_dopants'_density_ang3": -0.21, "gap's_further_change_eV": 0.002}, "bands": {"method": "Each method is a self-consistent run in VASP 6.6.1 (our patched build) on the structure above, with a Gaussian smearing of 0.08 eV and no spin–orbit coupling. Our own script unfolds its orbitals by projecting them on the host's Bloch states. A doped cell's band edge is where most of the weight of the host's edge state has gone, so the dopant's own states may lie in the gap beyond it. Where the dopant splits degenerate states, an edge or valley is the mean of those that fold onto one k-point of the cell. Changes are from the same cell with no dopant, and an edge's own shift is against the mean potential at the cores of the host's atoms beyond the dopant's neighbours. A share on an atom is that of the weight within all the atoms' spheres. Carriers count as free where over half of their orbital (or 35%, if that gives a whole number of them) lies on the host's few states nearest the edge, or nearly all on its nearest dozen, and the edge itself holds some. Two filled orbitals that share one such state evenly count as one. The plane waves reach 430 eV, with the PAW files In_d_GW, Mo_sv and O_GW. The undoped host's Fermi surface for that many carriers comes from fine k-meshes of its primitive cell, in the same method, at 0 K, and gives the rigid bands' values. The unfolded band's shift and slope at one pair of k-points then give the values with the dopant, and those with the same carriers in a uniform background in its place. Those points lie away from the array's Bragg planes, on HSE06's surface for the nearest of 0.5, 1, 2 or 3 carriers in the cell. An ordered array also slows an orbital just by mixing in the host's states that it folds nearby, as a random alloy wouldn't. So the slope is divided by that which the same mixture of up to 14 of the nearest would have in the rigid bands. The Fermi level and the edges keep the array's repulsion between those states, except among nearly level ones, whose mean is taken. The optical mass is ne²/ε₀ωp², with ωp unscreened, so a measured plasma edge lies lower by about √ε∞. It has no enhancement by phonons. None of these functionals has the carriers' dynamical screening, which narrows a real doped crystal's gap, and only the hybrid has part of their exchange. The absorption edge is the lowest vertical transition that the carriers don't block, whether or not it's allowed, with no excitons or band tails. The band that holds no carriers is taken to shift as its edge does. The array folds host states near the conduction edge onto each other, and the dopant's self-consistent potential mixes them. The scattering potential is the root-mean-square matrix element between those that first become nearly level, about 0.99 eV from the edge and 0.54 Å⁻¹ apart, times the cell's volume. Where a second band is nearly level at the same wavevector, the mean includes the element with it too, which may be zero by symmetry. In the Born approximation the rate of scattering between them goes as its square. It isn't a mobility, and says nothing of scattering between other states. It's left out where the dopant mixes them strongly with further levels. Levels are from the doped cell's valence edge, and their ranges are over the k-points that were run. The dopant's own are the states with over a quarter of their weight on it, within the energies that were looked at.", "known_error": "The masses missed our check against measured plasma energies: for 10 pairs of host and dopant, HSE06's median error was 32%, and the meta-GGAs' 19 to 34%. In HSE06, Mo in In₂O₃ got no mass, and counts as a miss. P in Ge was within 1%, Sn in In₂O₃ about 10% too light, C in GaAs 45% too heavy, and Nb in SrTiO₃ 65% too light. Two labs' masses for Al in ZnO themselves differ by a factor of 1.8. The rise of the absorption edge, or of the Fermi level over the valence edge, missed our check: for 10 donors in oxides and GaN, HSE06's was always above the measured one, by a median of 0.24 eV, or 82%, and the meta-GGAs' by 0.23 to 0.29 eV. It had the right order in 39 of the 41 pairs of one lab's samples that differ by over 0.05 eV. The gap's narrowing by carriers missed our check: for Si in β-Ga₂O₃ and Zn in GaAs, HSE06 gave only about 12% of that inferred from measurements, and the meta-GGAs about 5%. Which of a dopant's carriers are bound, and its own levels, weren't checked against measurements, and one dopant in a cell can't be a mixture of charge states. Mo on 6.25% of In₂O₃'s In sites has no free electrons here in HSE06, though measured Mo-doped films have 2 to 5×10²⁰ cm⁻³. In our tests on F in ZnO and Al in Si, a cutoff of 620 eV with finer grids moved the meta-GGAs' change of gap, Fermi level and mass by at most 1%. For Al in 54 atoms of Si, a finer k-mesh moved HSE06's by 3%, 1% and under 1%. The array's shape matters. For 147 dopants in two shapes of cell, scaled to one concentration, r²SCAN's change of gap differed by a median of 0.012 eV (28% of it), and for one in ten by over 0.04 eV, or more than its own size. Between two shapes of cell, for 120 donors and acceptors in r²SCAN, the dopant's effect on the Fermi level differed by a median of 0.006 eV (2% of its depth), and for one in ten by over 0.04 eV (9%). Its effect on the mass differed by under 4% of the mass for nine in ten. ", "r²SCAN, a meta-GGA": {"k_mesh": "3×3×3, through Γ", "spin": "It was started with a moment, and the array's moments are all parallel. An edge's level is the two spins' mean.", "outcome": "States that aren't host-like lie at the Fermi level and pin it, so each dopant gives about 0.36 free electrons to the host's conduction band, or 1.7×10²⁰ cm⁻³. That is our estimate of what the band holds once it has one Fermi level with those states, whose own levels are held fixed. The run's coarse k-mesh counts 0.38. It's more sensitive still to the dopant's bonds, which are r²SCAN's in every method. ", "moment_bohr_magnetons": {"cell": 2.59, "in_the_dopant's_sphere": 2.17, "in_its_neighbours'": 0.03}, "undoped_gap_eV": 1.647, "gap_change_eV": 0.041, "conduction_edge": {"shift_eV": 0.023, "weight_kept_percent": 93, "on_the_dopant_percent": 3.2, "minority_spin_over_majority_eV": 0.028}, "valence_edge": {"shift_eV": -0.018, "weight_kept_percent": 95, "on_the_dopant_percent": 0.1, "minority_spin_over_majority_eV": 0.005}, "free_electrons": {"with_the_dopant": {"fermi_level_above_the_conduction_edge_eV": 0.487, "fermi_level_above_the_valence_edge_eV": 2.175, "absorption_edge's_rise_eV": 0.524, "optical_mass_in_electron_masses": 0.285, "unscreened_plasma_energy_eV": 0.912}, "undoped_with_rigid_bands": {"fermi_level_above_the_conduction_edge_eV": 0.478, "absorption_edge's_rise_eV": 0.477, "optical_mass_in_electron_masses": 0.272, "unscreened_plasma_energy_eV": 0.933, "states_at_the_fermi_level_per_eV_cm3": 6.2e+20}, "rigid_bands'_change_with_spin_orbit_coupling": {"fermi_level's_depth_eV": -0.001, "optical_mass_percent": 0}}, "conduction_band_at_the_level_that_0.5_electrons_for_each_dopant_would_reach": {"slope_over_the_undoped_band's": 0.95, "with_only_the_seven_nearest_put_down_to_the_array": 0.95, "with_the_array's_own_slowing": 0.95, "weight_kept_percent": 93, "on_the_dopant_percent": 4.3, "mostly_in_its_shell": "d", "on_the_replaced_atom_when_undoped_percent": 1.0}, "scattering_potential_for_electrons_eV_ang3": 50.0, "dopant's_own_levels": [{"shell": "d", "lies": "in the conduction band", "spin": "majority", "mean_eV": 2.08, "range_eV": [1.9, 2.17], "filled_percent": 87, "on_the_dopant_percent": 75}, {"shell": "d", "lies": "in the conduction band", "spin": "minority", "mean_eV": 4.57, "range_eV": [4.43, 4.66], "filled_percent": 0, "on_the_dopant_percent": 55}], "energies_looked_at_eV": [-1.2, 5.2]}, "TASK, a meta-GGA made for band gaps": {"k_mesh": "3×3×3, through Γ", "spin": "It was started with a moment, and the array's moments are all parallel. An edge's level is the two spins' mean.", "outcome": "States that aren't host-like lie at the Fermi level and pin it, so each dopant gives about 0.09 free electrons to the host's conduction band, or 4.3×10¹⁹ cm⁻³. That is our estimate of what the band holds once it has one Fermi level with those states, whose own levels are held fixed. The run's coarse k-mesh counts 0.07. It's more sensitive still to the dopant's bonds, which are r²SCAN's in every method. ", "moment_bohr_magnetons": {"cell": 2.93, "in_the_dopant's_sphere": 2.54, "in_its_neighbours'": -0.11}, "undoped_gap_eV": 2.666, "gap_change_eV": 0.074, "conduction_edge": {"shift_eV": 0.064, "weight_kept_percent": 68, "on_the_dopant_percent": 14.0, "split_in_the_majority_spin_between": [{"shift_eV": -0.09, "weight_percent": 31}, {"shift_eV": 0.08, "weight_percent": 68}], "minority_spin_over_majority_eV": -0.031}, "valence_edge": {"shift_eV": -0.01, "weight_kept_percent": 96, "on_the_dopant_percent": 0.2, "minority_spin_over_majority_eV": 0.005}, "free_electrons": {"with_the_dopant": {"fermi_level_above_the_conduction_edge_eV": 0.167, "fermi_level_above_the_valence_edge_eV": 2.907, "absorption_edge's_rise_eV": 0.235}, "undoped_with_rigid_bands": {"fermi_level_above_the_conduction_edge_eV": 0.175, "absorption_edge's_rise_eV": 0.171, "optical_mass_in_electron_masses": 0.266, "unscreened_plasma_energy_eV": 0.472, "states_at_the_fermi_level_per_eV_cm3": 3.8e+20}}, "conduction_band_at_the_level_that_one_electron_for_each_dopant_would_reach": {"slope_over_the_undoped_band's": 0.98, "with_only_the_seven_nearest_put_down_to_the_array": 0.99, "with_the_array's_own_slowing": 0.98, "weight_kept_percent": 98, "on_the_dopant_percent": 0.8, "mostly_in_its_shell": "d", "on_the_replaced_atom_when_undoped_percent": 0.9}, "scattering_potential_for_electrons_eV_ang3": 74.0, "impurity_bands_in_the_gap": [{"spin": "majority", "mean_eV": 2.63, "range_eV": [2.59, 2.63], "filled_percent": 100, "on_the_dopant_percent": 77, "on_its_neighbours_percent": 11, "can_hold_electrons": 1}], "dopant's_own_levels": [{"shell": "d", "lies": "in the conduction band", "spin": "majority", "mean_eV": 2.79, "range_eV": [2.59, 2.87], "filled_percent": 98, "on_the_dopant_percent": 78}], "energies_looked_at_eV": [-1.2, 6.2], "notes": ["The sampled k-points lie too far beyond this Fermi surface to give a mass with the dopant."]}, "LAK, a meta-GGA made for gaps and bonding": {"k_mesh": "3×3×3, through Γ", "spin": "It was started with a moment, and the array's moments are all parallel. An edge's level is the two spins' mean.", "outcome": "States that aren't host-like lie at the Fermi level and pin it, so each dopant gives about 0.29 free electrons to the host's conduction band, or 1.4×10²⁰ cm⁻³. That is our estimate of what the band holds once it has one Fermi level with those states, whose own levels are held fixed. The run's coarse k-mesh counts 0.22. It's more sensitive still to the dopant's bonds, which are r²SCAN's in every method. ", "moment_bohr_magnetons": {"cell": 2.77, "in_the_dopant's_sphere": 2.32, "in_its_neighbours'": 0.05}, "undoped_gap_eV": 1.917, "gap_change_eV": 0.041, "conduction_edge": {"shift_eV": 0.027, "weight_kept_percent": 89, "on_the_dopant_percent": 5.1, "split_in_the_majority_spin_between": [{"shift_eV": 0.011, "weight_percent": 89}, {"shift_eV": 0.244, "weight_percent": 10}], "minority_spin_over_majority_eV": 0.033}, "valence_edge": {"shift_eV": -0.014, "weight_kept_percent": 96, "on_the_dopant_percent": 0.1, "minority_spin_over_majority_eV": 0.007}, "free_electrons": {"with_the_dopant": {"fermi_level_above_the_conduction_edge_eV": 0.41, "fermi_level_above_the_valence_edge_eV": 2.368, "absorption_edge's_rise_eV": 0.446}, "undoped_with_rigid_bands": {"fermi_level_above_the_conduction_edge_eV": 0.402, "absorption_edge's_rise_eV": 0.399, "optical_mass_in_electron_masses": 0.272, "unscreened_plasma_energy_eV": 0.837, "states_at_the_fermi_level_per_eV_cm3": 5.8e+20}}, "conduction_band_at_the_level_that_0.5_electrons_for_each_dopant_would_reach": {"slope_over_the_undoped_band's": 0.97, "with_only_the_seven_nearest_put_down_to_the_array": 0.97, "with_the_array's_own_slowing": 0.96, "weight_kept_percent": 95, "on_the_dopant_percent": 2.9, "mostly_in_its_shell": "d", "on_the_replaced_atom_when_undoped_percent": 1.0}, "scattering_potential_for_electrons_eV_ang3": 60.0, "dopant's_own_levels": [{"shell": "d", "lies": "in the conduction band", "spin": "majority", "mean_eV": 2.28, "range_eV": [2.12, 2.35], "filled_percent": 93, "on_the_dopant_percent": 77}, {"shell": "d", "lies": "in the conduction band", "spin": "minority", "mean_eV": 5.25, "range_eV": [5.01, 5.5], "filled_percent": 0, "on_the_dopant_percent": 49}], "energies_looked_at_eV": [-1.2, 5.5], "notes": ["The sampled k-points lie too far beyond this Fermi surface to give a mass with the dopant."]}, "no_result": {"HSE06": "It wasn't run in this cell."}, "agreement": "The methods disagree on the number of free carriers. At the undoped lattice the gap widens in r²SCAN, TASK and LAK."}, "run_times": ["PBEsol relaxation of a doped cell in VASP, 14 runs (80 atoms): 547 to 2,216 s each on 16 vCPUs (AMD EPYC, Intel Xeon).", "r²SCAN relaxation of a doped cell in VASP, 16 runs (40 to 160 atoms): 1,010 to 18,506 s each on 32 vCPUs (AMD EPYC, Intel Xeon).", "PBEsol relaxation of a doped cell in VASP, 14 runs (40 atoms): 225 to 619 s each on 8 vCPUs (AMD EPYC, Intel Xeon).", "r²SCAN relaxation of a doped cell in VASP, 2 runs (40 atoms): 748 to 1,659 s each on 16 vCPUs (Intel Xeon).", "r²SCAN stress of the doped cell in VASP, 2 runs (160 atoms): 20,757 to 21,507 s each on 32 vCPUs (AMD EPYC, Intel Xeon).", "r²SCAN stress of the undoped cell in VASP (160 atoms): 5,708 s on 32 vCPUs (Intel Xeon).", "r²SCAN bands of the doped cell in VASP (160 atoms): 11,527 s on 32 vCPUs (AMD EPYC).", "r²SCAN bands of the undoped cell in VASP (160 atoms): 4,580 s on 32 vCPUs (AMD EPYC).", "TASK bands of the doped cell in VASP (160 atoms): 13,228 s on 32 vCPUs (AMD EPYC).", "TASK bands of the undoped cell in VASP (160 atoms): 5,901 s on 32 vCPUs (AMD EPYC).", "LAK bands of the doped cell in VASP (160 atoms): 6,593 s on 32 vCPUs (AMD EPYC).", "LAK bands of the undoped cell in VASP (160 atoms): 4,590 s on 32 vCPUs (AMD EPYC)."]}